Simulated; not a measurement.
{"formula": "SbSI", "space_group": "Pnma", "property": "refractive index and optical absorption", "method": {"name": "r²SCAN+rVV10 by independent particles, moved to HSE06's gap, without excitons, local fields, phonons or spin–orbit coupling", "program": "dft", "known_error": "In our tests on 54 crystals with direct gaps over 1.2 eV, it missed the refractive index measured below the gap by 3% on average, while Abbe numbers were about a quarter too high, and absorption near the edge was often only half the measured."}, "notes": ["If p, d or f levels of Sb and I form a band edge, spin–orbit coupling mixes them, which can brighten a weak or forbidden transition, though not one that parity forbids, and can shrink the spread between polarisations.", "The onsets share the error of HSE06's gap. In our tests on 150 semiconductors to which it gave 1 to 4 eV, HSE06 missed the measured gap by 0.3 eV on average, and was up to about 1 eV too narrow in ionic ones.", "Coordinates of k are in the reciprocal axes of the conventional cell.", "The remaining notes are on the crystal's structure and ground state.", "The gap in r²SCAN+rVV10 is typically 20 to 30% too narrow, by our tests.", "With spin–orbit coupling a gap in r²SCAN+rVV10 is usually too narrow, so it needn't be nearer the real one than the gap without."], "caution": "Some of these results are doubtful; see the notes after them.", "values": {"refractive_index_at_long_wavelengths": 2.94, "electronic_permittivity": 8.67, "refractive_index_at_589_nm": 3.47, "refractive_index_at_589_nm_by_polarisation": {"along a": 3.47, "along b": 3.77, "along c": 3.13}, "birefringence_at_long_wavelengths": 0.426, "birefringence_at_589_nm": 0.642, "abbe_number": null, "onset_of_direct_absorption_at_1_per_μm_eV": 2.29, "onset_above_band_gap_eV": 0.22, "onset_of_direct_absorption_at_10_per_μm_eV": 2.54, "direct_absorption_at_589_nm_per_μm": 0, "efficiency_of_an_ideal_solar_cell_0.5_μm_thick_by_direct_absorption_percent": 14.4}, "measured": ["Measured on SbSI (phase not stated): electronic permittivity 10 (along c, 295 K).", "Measured on SbSI (phase not stated): refractive index 3.2 (single crystal, middle principal value, typical value).", "Measured on SbSI (phase not stated): refractive index 3.8 (single crystal, greatest principal value, typical value).", "Measured on SbSI (phase not stated): refractive index 3.2 (middle principal value).", "Measured on SbSI (phase not stated): refractive index 2.7 (single crystal, least principal value, typical value)."], "structure": {"cell": {"a": 10.133, "b": 4.073, "c": 9.502}, "sites": [["Sb", "4c", 0.1377, 0.25, 0.0814], ["S", "4c", 0.0247, 0.25, 0.8486], ["I", "4c", 0.1668, 0.25, 0.4488]], "relaxed_in": "r²SCAN+rVV10", "starting_structure": "a calculated one from the Materials Project"}, "ground_state": {"method": "r²SCAN+rVV10", "program": "dft", "energy_above_hull_meV_per_atom": 37, "magnetic_order": "none"}, "notes_on_the_results": {"notes": ["Every transition is moved up by 0.41 eV, which makes the least direct gap 2.27 eV, as in HSE06. The band gap in HSE06 is 2.07 eV, and without phonons nothing is absorbed between the two.", "The transition across r²SCAN+rVV10's least direct gap, at a point near k = (0.28, 0, 0.24), is weak: its Kane energy 2|p|²/m is 0.14 eV, as a mean over polarisations (0.02 along a, 0.00 along b and 0.40 along c). The first transition at that point whose mean Kane energy is 1 eV or more lies 0.70 eV higher.", "Some polarisation reaches 1 per μm at 2.27 eV, and at 2.48 eV all of them do, a spread of 0.21 eV. By axis, it is first reached at 2.27 eV along a, 2.48 eV along b and 2.28 eV along c.", "Up to 9 eV, the mean ε₂, smoothed by 0.1 eV, has peaks of 15 at 3.6 eV and 14 at 4.4 eV.", "The mean index rises by 0.6947 from 656 to 486 nm, for an Abbe number of 3.6, which doesn't count, since the crystal absorbs at or near those wavelengths.", "Sunlight (AM1.5G) offers 13.1 mA/cm² above the band gap of 2.07 eV, of which a film 500 nm thick on a mirror, with no reflection at its front, absorbs 8.9 by direct transitions. With only the radiative loss of a perfect absorber with that gap, a film's efficiency would be 14.4%.", "Spin–orbit coupling, which is left out, narrows the least direct gap by 0.23 eV, and may move the onsets by as much. The absorption at 589 nm could then be much stronger.", "The remaining notes are on the crystal's structure and ground state.", "The crystal lies 37 meV per atom above another structure of this formula, a measured one (COD 1537520) in space group Pnma too, whose strongest bonds, judged by their lengths, form chains."]}, "run_times": {"this_property": ["HSE06 single point with band energies (12 atoms, 32 k-points, bands at 2 k-points): 27 s on 16 vCPUs (AMD EPYC).", "r²SCAN+rVV10 single point with independent-particle optics (12 atoms, 40 k-points, 20-point k-mesh for the optics, 144 bands, k·p interpolation between the k-points): 57 s on 4 vCPUs (AMD EPYC).", "r²SCAN+rVV10 single point with independent-particle optics (12 atoms, 40 k-points, 1 k-point for the optics, 24 empty bands): 27 s on 4 vCPUs (AMD EPYC).", "Together these used 13 vCPU-minutes."]}}